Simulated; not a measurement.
{"formula": "RbSrBeCl5", "space_group": "C2/c", "property": "band gap", "method": {"name": "HSE06, without phonons or spin–orbit coupling, but for the values that name the coupling", "program": "dft"}, "notes": ["Coordinates of k are in the reciprocal axes of the conventional cell."], "structure": {"cell": {"a": 8.886, "b": 12.011, "c": 9.711, "beta": 113.99}, "sites": [["Rb", "4e", 0, 0.3608, 0.25], ["Sr", "4a", 0, 0, 0], ["Be", "4e", 0, 0.6897, 0.25], ["Cl", "4e", 0, 0.1051, 0.25], ["Cl", "8f", 0.1172, 0.2143, 0.6509], ["Cl", "8f", 0.1632, 0.4089, 0.9171]], "relaxed_in": "r²SCAN+rVV10", "starting_structure": "a calculated one from the Alexandria database"}, "values": {"band_gap_eV": 6.77, "gap_type": "indirect", "valence_top_at": "zone-boundary point k = (0, 1, 0)", "conduction_bottom_at": "Γ", "least_direct_gap_eV": 6.81, "least_direct_gap_at": "Γ", "band_gap_with_spin_orbit_eV": 6.77}, "ground_state": {"method": "r²SCAN+rVV10", "program": "dft", "energy_above_hull_meV_per_atom": 85, "band_gap_eV": 5.97, "magnetic_order": "none"}, "notes_on_the_results": {"notes": ["Spin–orbit coupling doesn't change the gap in r²SCAN on this structure, and so is taken not to change HSE06's."], "on_the_method": {"known_error": "In our tests on 19 halides to which it gave over 6 eV, HSE06 was 2 eV narrower than the measured gap on average."}}, "run_times": {"this_property": ["HSE06 single point with band energies (16 atoms, 18 k-points, bands at 4 k-points): 22 s on 16 vCPUs (Intel Xeon).", "r²SCAN single point (16 atoms, 3×3×3 k-mesh): 18 s on 4 vCPUs (Intel Xeon).", "r²SCAN single point (16 atoms, 100 k-points): 16 s on 16 vCPUs (Intel Xeon).", "r²SCAN single point with band energies (16 atoms, 3×3×3 k-mesh, bands at 56 k-points): 12 s on 16 vCPUs (Intel Xeon).", "r²SCAN single point with band energies (16 atoms, 3×3×3 k-mesh, bands at 10 k-points): 17 s on 4 vCPUs (Intel Xeon).", "r²SCAN+SOC single point with band energies (16 atoms, 3×3×3 k-mesh, with a search for the band edges over many further k-points): 27 s on 16 vCPUs (Intel Xeon).", "Together these used 23 vCPU-minutes.", "Of these, the runs added for a study of the band edges with spin–orbit coupling (methods run: r²SCAN, r²SCAN+SOC) used 17 vCPU-minutes.", "A calculation may also rest on runs that weren't added for it."]}}